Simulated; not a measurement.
{"formula": "Rb4Ge(P2S6)2", "space_group": "C2/c", "property": "the band gap in LAK, TASK, mTASK or HLE17, semilocal stand-ins for a hybrid", "method": {"name": "a meta-GGA made for gaps, starting from the crystal as relaxed in r²SCAN+rVV10", "program": "VASP 6.6.1", "settings": {"functional": "mTASK"}, "run_in": "mTASK", "in_general": "Each meta-GGA is self-consistent on the ground state's structure and magnetic order, without spin–orbit coupling. Against measured gaps, our mean signed errors for s–p semiconductors and for insulators over 4.5 eV were: TASK +0.1 and −0.5 eV, mTASK +0.4 and +0.5, LAK −0.2 and −2.4, HLE17 −0.3 and −1.7, and r²SCAN −0.6 and −2.5. All were low for oxides with empty d shells, and TASK averaged −0.7 in oxides and fluorides. VASP gives the levels, and our own scripts find the band edges. Any check in GPAW calls Libxc through a wrapper of our own for LAK and HLE17, and makes some of its PAW files afresh."}, "values": {"band_gap_in_mTASK_in_eV": 3.21, "excess_of_the_least_direct_gap_over_the_band_gap_in_mTASK_in_eV": 0.06}, "structure": {"cell": {"a": 12.175, "b": 7.989, "c": 23.532, "beta": 100.16}, "sites": [["Rb", "8f", 0.0913, 0.0756, 0.1874], ["Rb", "8f", 0.1873, 0.4783, 0.5479], ["Ge", "4e", 0, 0.5268, 0.25], ["P", "8f", 0.0913, 0.2959, 0.8726], ["P", "8f", 0.1483, 0.4357, 0.3843], ["S", "8f", 0.0442, 0.2997, 0.4204], ["S", "8f", 0.0693, 0.3414, 0.6809], ["S", "8f", 0.0705, 0.2141, 0.9484], ["S", "8f", 0.1425, 0.3686, 0.2936], ["S", "8f", 0.1843, 0.1656, 0.8267], ["S", "8f", 0.1938, 0.0624, 0.5779]], "relaxed_in": "r²SCAN+rVV10", "starting_structure": "a measured one from the Crystallography Open Database"}, "notes_on_the_results": {"notes": ["Band gap in mTASK, by VASP, on the structure that r²SCAN+rVV10 gave: 3.21 eV, indirect, from the zone-boundary point k = (0.5, 0.5, −0.5) to Γ. The least direct gap is 3.27 eV, at Γ. Here k is in the reciprocal axes of the conventional cell.", "Band gap in r²SCAN+rVV10 itself, by our DFT code in the ground state: 2.44 eV, indirect, from a point near k = (0.48, 0, −0.48) to a point near k = (0, 0.08, 0)."]}, "run_times": {"this_calculation": ["VASP, mTASK ground state and band-edge search (42 atoms, 12 k-points): 55 min on 16 vCPUs (AMD EPYC)."]}}